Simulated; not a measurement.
{"material": "amorphous SiO₂/largely crystalline HfO₂ with an oxide layer of Ga, at 3.6×10¹⁴ cations/cm²", "family": "thinner and thicker dipole layers between amorphous silica and largely crystalline hafnia", "design": {"dopant": "Ga", "codopant": null, "share": 50, "cations": 4}, "added_cations_1e14_per_cm2": {"Ga": 3.63}, "method": "Learned potentials made this structure. NEP89 quenched the two films, and PET-MAD relaxed them, and then, with every mass set to 25 u, melted the middle of the stack at 5000 K, held it at 3200 K for 4.5 ps, cooled it to 1400 K in 9 ps and then to 100 K, and relaxed it. r²SCAN at 500 eV (PAW, Γ point, dipole correction) then relaxed it for up to 12 steps, towards 0.12 eV/Å. Atoms tagged 0 stayed where the potentials put them, and those tagged 2 moved as one body. The undoped stacks' and crystalline oxides' values were calculated beforehand in the DFT code, with the same PAW files. A threshold shift is the vacuum step of a blank, which is the same stack with a layer of HfO₂, less this stack's. The blank's layer has as many cations as this one. What HSE06 adds to the blank is taken from a blank with eight. No cell was tested for whether bonds still join the silica to the hafnia.", "check_against_measurements": "At this dose the method failed its check. With La, Al and Y, mean shifts from the blank were 0.165 V off, where predicting no shift gives 0.166, though the three came out in the measured order. From the stack with no layer, which wasn't the check's zero, they were 0.05 V off. The measured values were interpolated or scaled from other doses, and the other elements and quantities are unchecked at this one. No measured shift was compared for Ga.", "limits": "There is no silicon channel, gate metal or fixed charge, and the layer was put at the interface by hand. The potentials have no explicit long-range electrostatics. PET-MAD's energies favour large dipoles more than r²SCAN's do, so it probably exaggerates differences between layers. The slab's free faces can set its gap. The melt's height is fixed by an assumed volume for each oxide, which the added thickness mostly repeats.", "note": "This is one small glass. Its step scatters from glass to glass by 0.6 to 1.2 V, depending on the layer, so only the mean of many is a prediction. A state's shares are as the DFT code divides it among the atoms, and another division would give other shares.", "zero_of_the_shifts": "The blank only adds HfO₂ to HfO₂, which should shift nothing, yet its vacuum step lies 0.21 ± 0.05 V from that of the stack with no layer, for an unknown cause. So the zero of these shifts is unsure by about that much, and those from the blank were mostly more negative than the measured ones.", "threshold_shift_of_all_cells_V": {"mean": 0.1, "standard_error": 0.074, "cells": 126, "mean_from_the_stack_with_no_layer": 0.311}, "r2SCAN": {"vacuum_step_hafnia_less_silica_eV": -3.092, "slab_gap_eV": 3.182, "highest_filled_state_shares": {"O": 0.95, "Si": 0.03, "Hf": 0.0, "Ga": 0.01}, "lowest_empty_state_shares": {"O": 0.4, "Si": 0.0, "Hf": 0.6, "Ga": 0.0}, "threshold_shift_V": 1.629, "largest_force_left_eV_per_angstrom": 0.083, "dopants": {"Ga": {"effective_coordination_number": 4.06, "oxygen_bond_angstrom": 1.866, "share_of_its_oxygens_on_Si": 0.69, "share_of_its_oxygens_on_Hf": 0.38}}, "Si_O_Si_bridges": 41, "oxygens_on_one_Si": 15, "O_O_bonds": 0}, "structure_from_the_learned_potentials": {"cell_angstrom": [10.5, 10.5, 27.0], "elements": "O Si O Si O O Si Si O Si O Si O O O O Si O O O O Si Si O O O Si O O O O O Si O O O O Si O O O O Si O O Si Si Si O O O Si O O Si O O O O O O Si Si O O O O O Si Si Si Si O O O O O Hf O Hf O Hf O O O O Hf O O O Hf O O O Hf Hf O O O O O Hf O O O Hf O O O O O Hf Hf Hf Hf Hf Hf O O Hf O O O O Hf Hf O Hf O O Hf O Hf O O O O Hf Hf Hf O O O O Ga Ga O O Ga O O Ga O O", "tags": "1100011110000011101010000110011010101000100101000000110010011111111111001212111211112212122112111112212212221221121221222122121222221111221212111111111111", "positions_angstrom": [[4.259, 5.602, 11.627], [7.229, 3.838, 10.659], [5.775, 4.204, 5.397], [0.482, 7.724, 6.041], [7.397, 4.171, 7.407], [2.886, 3.517, 9.72], [4.08, 10.095, 13.583], [4.337, 7.324, 11.745], [6.463, 0.754, 12.358], [7.151, 4.893, 5.96], [1.87, 5.605, 8.276], [2.647, 4.184, 8.286], [4.549, 8.046, 6.298], [10.038, 4.964, 7.272], [7.059, 2.693, 9.524], [6.83, 5.241, 10.047], [6.43, 6.703, 9.638], [0.224, 9.252, 5.496], [7.762, 7.578, 9.38], [6.677, 8.81, 7.411], [4.585, 9.285, 12.259], [1.114, 0.074, 5.949], [10.056, 5.0, 5.641], [2.691, 8.866, 8.202], [0.391, 0.531, 7.317], [3.654, 2.759, 16.07], [2.144, 3.051, 11.057], [0.072, 7.45, 7.616], [1.223, 1.496, 5.168], [10.221, 5.799, 9.829], [1.634, 1.549, 11.17], [8.544, 4.627, 5.136], [2.901, 9.188, 9.792], [0.797, 4.043, 5.16], [0.894, 4.0, 11.323], [3.434, 2.932, 5.452], [6.915, 10.097, 9.788], [5.918, 7.465, 6.93], [4.088, 4.281, 7.551], [10.306, 6.548, 5.158], [1.961, 6.753, 14.522], [8.363, 1.619, 7.502], [0.286, 5.98, 8.297], [8.747, 4.017, 11.214], [2.669, 10.062, 6.002], [4.706, 4.242, 12.344], [9.507, 0.617, 8.124], [7.537, 9.067, 8.757], [5.611, 6.534, 8.222], [2.092, 7.518, 5.989], [8.942, 9.605, 8.229], [4.738, 3.371, 6.354], [9.444, 3.286, 14.534], [10.02, 1.1, 9.602], [7.131, 2.637, 7.892], [1.788, 3.089, 7.414], [6.103, 3.598, 11.829], [5.706, 2.26, 7.125], [6.842, 6.506, 5.992], [4.738, 4.063, 13.995], [4.069, 10.291, 9.936], [0.423, 2.68, 14.822], [3.552, 6.798, 14.754], [5.419, 9.88, 14.575], [3.354, 3.246, 12.169], [3.135, 7.825, 10.742], [4.385, 7.137, 13.443], [1.412, 9.707, 10.174], [0.524, 0.434, 10.701], [10.097, 4.957, 11.238], [1.808, 2.898, 5.776], [3.081, 8.616, 6.636], [7.104, 8.181, 16.196], [1.886, 9.032, 21.86], [8.738, 2.709, 17.669], [5.386, 9.03, 21.855], [5.325, 7.867, 17.984], [0.196, 6.49, 17.682], [8.891, 5.38, 18.13], [3.637, 2.632, 21.422], [0.258, 10.327, 16.646], [3.688, 1.452, 17.673], [1.884, 0.894, 18.308], [3.789, 7.986, 15.894], [3.639, 4.102, 20.031], [7.138, 4.101, 20.04], [6.751, 0.962, 14.222], [1.895, 6.589, 21.804], [1.951, 5.462, 18.216], [0.136, 4.105, 20.043], [7.135, 2.628, 21.426], [9.167, 7.856, 17.539], [5.349, 0.201, 18.193], [8.885, 6.588, 21.811], [3.613, 6.673, 17.708], [0.006, 1.405, 17.788], [3.952, 5.624, 15.865], [7.099, 5.29, 16.183], [4.088, 1.223, 13.682], [1.89, 3.781, 21.851], [7.14, 1.376, 19.84], [5.356, 9.337, 16.585], [3.644, 6.63, 19.845], [0.128, 1.379, 19.845], [1.555, 3.746, 14.231], [5.389, 5.219, 20.328], [0.134, 9.35, 20.046], [7.139, 6.628, 19.849], [10.263, 5.562, 15.854], [3.634, 9.35, 20.039], [8.884, 3.779, 21.859], [8.761, 4.128, 16.241], [5.322, 4.061, 16.275], [3.637, 7.881, 21.432], [1.776, 9.187, 15.769], [0.136, 7.884, 21.439], [8.886, 5.22, 20.335], [10.402, 8.852, 14.816], [5.387, 1.336, 21.792], [7.136, 7.88, 21.436], [3.635, 1.375, 19.84], [8.779, 0.173, 18.141], [7.138, 9.348, 20.041], [5.387, 6.586, 21.805], [8.839, 9.448, 16.288], [0.134, 2.632, 21.43], [5.412, 2.755, 17.87], [5.387, 10.464, 20.322], [0.138, 6.631, 19.854], [8.884, 9.032, 21.864], [1.884, 10.468, 20.328], [5.383, 3.778, 21.852], [7.176, 6.765, 17.644], [3.45, 10.368, 16.495], [0.814, 1.234, 14.273], [6.845, 2.699, 15.659], [1.884, 1.34, 21.796], [8.884, 10.468, 20.329], [7.062, 1.589, 17.729], [1.889, 5.221, 20.329], [2.647, 9.509, 14.005], [8.882, 1.337, 21.803], [0.523, 2.796, 16.456], [5.293, 5.367, 18.064], [5.595, 10.296, 10.978], [10.222, 10.336, 13.657], [7.0, 0.17, 16.321], [8.562, 0.154, 14.462], [3.278, 2.79, 14.191], [5.716, 7.503, 10.871], [1.707, 7.837, 17.319], [0.637, 5.545, 14.149], [10.186, 5.797, 12.634], [10.117, 10.413, 11.913]]}, "structure_after_r2SCAN": {"cell_angstrom": [10.5, 10.5, 27.0], "elements": "O Si O Si O O Si Si O Si O Si O O O O Si O O O O Si Si O O O Si O O O O O Si O O O O Si O O O O Si O O Si Si Si O O O Si O O Si O O O O O O Si Si O O O O O Si Si Si Si O O O O O Hf O Hf O Hf O O O O Hf O O O Hf O O O Hf Hf O O O O O Hf O O O Hf O O O O O Hf Hf Hf Hf Hf Hf O O Hf O O O O Hf Hf O Hf O O Hf O Hf O O O O Hf Hf Hf O O O O Ga Ga O O Ga O O Ga O O", "tags": "1100011110000011101010000110011010101000100101000000110010011111111111001212111211112212122112111112212212221221121221222122121222221111221212111111111111", "positions_angstrom": [[4.181, 5.6, 11.572], [7.123, 3.829, 10.653], [5.775, 4.204, 5.397], [0.482, 7.724, 6.041], [7.397, 4.171, 7.407], [2.836, 3.481, 9.713], [3.802, 10.08, 13.454], [4.203, 7.33, 11.681], [6.241, 0.765, 12.278], [7.151, 4.893, 5.96], [1.87, 5.605, 8.276], [2.647, 4.184, 8.286], [4.549, 8.046, 6.298], [10.038, 4.964, 7.272], [6.968, 2.696, 9.514], [6.753, 5.269, 10.119], [6.384, 6.723, 9.65], [0.224, 9.252, 5.496], [7.726, 7.592, 9.426], [6.677, 8.81, 7.411], [4.407, 9.249, 12.191], [1.114, 0.074, 5.949], [10.056, 5.0, 5.641], [2.691, 8.866, 8.202], [0.391, 0.531, 7.317], [3.321, 2.733, 15.932], [2.014, 3.04, 11.005], [0.072, 7.45, 7.616], [1.223, 1.496, 5.168], [10.141, 5.798, 9.79], [1.517, 1.541, 11.22], [8.544, 4.627, 5.136], [2.804, 9.196, 9.772], [0.797, 4.043, 5.16], [0.781, 4.003, 11.262], [3.434, 2.932, 5.452], [6.859, 10.092, 9.768], [5.918, 7.465, 6.93], [4.088, 4.281, 7.551], [10.306, 6.548, 5.158], [1.656, 6.77, 14.413], [8.363, 1.619, 7.502], [0.286, 5.98, 8.297], [8.654, 3.958, 11.172], [2.669, 10.062, 6.002], [4.58, 4.239, 12.301], [9.507, 0.617, 8.124], [7.537, 9.067, 8.757], [5.611, 6.534, 8.222], [2.092, 7.518, 5.989], [8.942, 9.605, 8.229], [4.738, 3.371, 6.354], [9.139, 3.247, 14.417], [9.985, 1.156, 9.583], [7.131, 2.637, 7.892], [1.788, 3.089, 7.414], [5.983, 3.578, 11.825], [5.706, 2.26, 7.125], [6.842, 6.506, 5.992], [4.555, 4.037, 13.954], [3.942, 10.328, 9.933], [0.124, 2.653, 14.714], [3.246, 6.798, 14.643], [5.104, 9.883, 14.492], [3.188, 3.292, 12.146], [3.004, 7.805, 10.679], [4.132, 7.126, 13.378], [1.317, 9.716, 10.147], [0.428, 0.43, 10.686], [9.968, 4.938, 11.166], [1.808, 2.898, 5.776], [3.081, 8.616, 6.636], [6.741, 8.16, 16.093], [1.505, 9.028, 21.729], [8.398, 2.684, 17.548], [5.005, 9.026, 21.725], [4.952, 7.852, 17.879], [-0.164, 6.468, 17.545], [8.532, 5.353, 18.007], [3.256, 2.629, 21.291], [-0.091, 10.279, 16.545], [3.318, 1.44, 17.534], [1.52, 0.871, 18.189], [3.448, 7.978, 15.788], [3.258, 4.098, 19.9], [6.758, 4.097, 19.909], [6.441, 0.959, 14.132], [1.514, 6.585, 21.673], [1.584, 5.446, 18.098], [-0.245, 4.101, 19.912], [6.755, 2.624, 21.295], [8.803, 7.822, 17.413], [4.985, 0.2, 18.068], [8.505, 6.584, 21.68], [3.249, 6.659, 17.58], [-0.349, 1.37, 17.654], [3.615, 5.611, 15.748], [6.757, 5.27, 16.073], [3.811, 1.206, 13.56], [1.509, 3.777, 21.721], [6.76, 1.372, 19.709], [5.007, 9.323, 16.478], [3.264, 6.626, 19.715], [-0.252, 1.375, 19.714], [1.265, 3.72, 14.143], [5.008, 5.216, 20.197], [-0.247, 9.347, 19.915], [6.758, 6.625, 19.718], [9.936, 5.531, 15.733], [3.254, 9.346, 19.908], [8.504, 3.776, 21.729], [8.416, 4.085, 16.105], [4.994, 4.049, 16.151], [3.257, 7.878, 21.302], [1.438, 9.159, 15.61], [-0.245, 7.88, 21.308], [8.506, 5.216, 20.205], [10.063, 8.814, 14.7], [5.007, 1.332, 21.661], [6.756, 7.877, 21.305], [3.254, 1.372, 19.709], [8.419, 0.15, 18.026], [6.758, 9.344, 19.91], [5.007, 6.582, 21.674], [8.493, 9.417, 16.164], [-0.246, 2.628, 21.299], [5.059, 2.737, 17.741], [5.006, 10.46, 20.192], [-0.242, 6.627, 19.723], [8.504, 9.028, 21.733], [1.504, 10.464, 20.198], [5.003, 3.774, 21.722], [6.815, 6.739, 17.513], [3.089, 10.35, 16.383], [0.493, 1.188, 14.203], [6.553, 2.689, 15.574], [1.504, 1.336, 21.666], [8.504, 10.464, 20.198], [6.711, 1.581, 17.604], [1.509, 5.217, 20.199], [2.366, 9.492, 13.874], [8.502, 1.334, 21.672], [0.193, 2.77, 16.348], [4.929, 5.353, 17.95], [5.484, 10.255, 10.9], [9.894, 10.311, 13.548], [6.667, 0.146, 16.218], [8.242, 0.124, 14.358], [3.008, 2.781, 14.058], [5.607, 7.53, 10.847], [1.346, 7.805, 17.17], [0.371, 5.512, 14.067], [9.977, 5.793, 12.548], [9.939, 10.368, 11.813]]}, "run_times": ["melt and quench of 2 cells with the learned potential PET-MAD, 64 runs (154 atoms): 1,950 to 4,652 s each on 4 vCPUs (AMD EPYC, Intel Xeon).", "r²SCAN relaxation, 128 runs (154 atoms): 86 to 663 s each on 16 vCPUs (AMD EPYC, Intel Xeon).", "HSE06 single point, 4 runs (154 atoms): 330 to 685 s each on 16 vCPUs (AMD EPYC, Intel Xeon)."]}